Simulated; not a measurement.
{"formula": "Sr2LaAgSe4", "space_group": "P2/m", "property": "band gap", "method": {"name": "HSE06, without phonons or spin–orbit coupling, but for the values that name the coupling", "program": "dft", "known_error": "In our tests on 80 compounds of Cu or Ag, HSE06 missed the measured gap by 0.35 eV on average, and was usually too narrow."}, "notes": ["HSE06's band edges were sought on its k-mesh, at points where the ground state's bands lie at or near their edges, and where its own levels pointed to a narrower gap. So a place that symmetry doesn't fix is usually taken from those bands, and is only rough.", "Coordinates of k are in the reciprocal axes of the conventional cell."], "structure": {"cell": {"a": 7.376, "b": 4.361, "c": 7.502, "beta": 109.86}, "sites": [["Ag", "1a", 0, 0, 0], ["Sr", "1f", 0, 0.5, 0.5], ["Sr", "1g", 0.5, 0, 0.5], ["La", "1e", 0.5, 0.5, 0], ["Se", "2m", 0.2544, 0, 0.7573], ["Se", "2n", 0.2452, 0.5, 0.2365]], "relaxed_in": "r²SCAN+rVV10", "starting_structure": "a calculated one from the Alexandria database"}, "values": {"band_gap_eV": 1.71, "gap_type": "indirect", "valence_top_at": "zone-boundary point k = (0.5, 0, 0)", "conduction_bottom_at": "Γ", "least_direct_gap_eV": 2.17, "least_direct_gap_at": "near k = (0.11, 0.04, −0.18)", "band_gap_with_spin_orbit_eV": 1.7}, "ground_state": {"method": "r²SCAN+rVV10", "program": "dft", "energy_above_hull_meV_per_atom": 89, "band_gap_eV": 1.24, "magnetic_order": "none"}, "notes_on_the_results": {"notes": ["The gap with spin–orbit coupling is HSE06's, less the 0.01 eV that the coupling takes from the gap in r²SCAN on this structure."]}, "run_times": {"this_property": ["HSE06 single point with band energies (8 atoms, 72 k-points, bands at 8 k-points): 26 s on 16 vCPUs (AMD EPYC).", "r²SCAN single point, 2 runs (8 atoms): 10 s (48 k-points) and 19 s (168 k-points) on 4 vCPUs (AMD EPYC).", "r²SCAN single point with band energies, 3 runs (8 atoms, 48 k-points): from 13 s (bands at 27 k-points) to 25 s (bands at 109 k-points) on 4 vCPUs (AMD EPYC), summing to 61 s.", "r²SCAN+SOC single point with band energies (8 atoms, 48 k-points, with a search for the band edges over many further k-points): 13 s on 16 vCPUs (AMD EPYC).", "Together these used 16 vCPU-minutes.", "Of these, the runs added for a study of the band edges with spin–orbit coupling (methods run: r²SCAN, r²SCAN+SOC) used 9.5 vCPU-minutes.", "A calculation may also rest on runs that weren't added for it."]}}